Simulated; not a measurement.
{"material": "amorphous SiO₂/largely crystalline HfO₂ with an oxide layer of 75% Ce and 25% Gd", "family": "dipole layers between amorphous silica and largely crystalline hafnia", "design": {"dopant": "Ce", "codopant": "Gd", "share": 25}, "added_cations_1e14_per_cm2": {"Ce": 5.44, "Gd": 1.81}, "method": "Learned potentials made this structure. NEP89 quenched the two films, and PET-MAD relaxed them, and then, with every mass set to 25 u, melted the middle of the stack at 5000 K, held it at 3200 K for 4.5 ps, cooled it to 1400 K in 9 ps and then to 100 K, and relaxed it. r²SCAN in VASP at 420 eV (PAW, Γ point, dipole correction) then relaxed it for up to 12 steps, towards 0.12 eV/Å. Atoms tagged 0 stayed where the potentials put them, and those tagged 2 moved as one body. A threshold shift is the vacuum step of a blank, which is the same stack with a layer of HfO₂, less this stack's. The learned potential is poor for open 4f shells, so it melted Y in place of Gd, and only the DFT relaxation tells the two apart. There Gd is trivalent, with its 4f electrons held in the core, so their levels are left out of the gap. Our DFT code has no PAW file of Eu, Gd or Yb with 4f in the core, so VASP calculated these cells. The undoped ones are our DFT code's.", "check_against_measurements": "This method missed its check: for six elements, differences between mean shifts were 0.32 V off, where 0.25 was allowed and predicting no change gives 0.44. That supports a large change's direction, and not its size. The other quantities are unchecked. No measured shift was compared for Ce. Measured with Gd alone, in other stacks: about −0.35 V from a cap of unknown dose, though +0.11 V without the gate's silicon overlayer (Caraveo-Frescas et al., Applied Physics Letters, 2012).", "limits": "There is no silicon channel, gate metal or fixed charge, and the layer was put at the interface by hand. The potentials have no explicit long-range electrostatics. PET-MAD's energies favour large dipoles more than r²SCAN's do, so it probably exaggerates differences between layers. The slab's free faces can set its gap. The melt's height is fixed by an assumed volume for each oxide, which the added thickness mostly repeats.", "note": "This is one small glass. Its step scatters from glass to glass by 0.6 to 1.2 V, depending on the layer, so only the mean of many is a prediction. A state's shares are of its weight inside VASP's PAW spheres, and another division would give other shares.", "zero_of_the_shifts": "The blank only adds HfO₂ to HfO₂, which should shift nothing, yet its vacuum step lies 0.26 ± 0.05 V from that of the stack with no layer, for an unknown cause. So the zero of these shifts is unsure by about that much, and those from the blank were mostly more negative than the measured ones.", "threshold_shift_of_all_cells_V": {"mean": -0.508, "standard_error": 0.065, "cells": 121, "mean_from_the_stack_with_no_layer": -0.233}, "r2SCAN": {"vacuum_step_hafnia_less_silica_eV": -0.872, "slab_gap_eV": 1.459, "highest_filled_state_shares": {"O": 0.95, "Si": 0.0, "Hf": 0.05, "Gd": 0.0, "Ce": 0.0}, "lowest_empty_state_shares": {"O": 0.01, "Si": 0.0, "Hf": 0.0, "Gd": 0.0, "Ce": 0.99}, "threshold_shift_V": -0.628, "largest_force_left_eV_per_angstrom": 0.197, "dopants": {"Ce": {"effective_coordination_number": 5.42, "oxygen_bond_angstrom": 2.271, "share_of_its_oxygens_on_Si": 0.32, "share_of_its_oxygens_on_Hf": 0.65}, "Gd": {"effective_coordination_number": 5.14, "oxygen_bond_angstrom": 2.281, "share_of_its_oxygens_on_Si": 0.73, "share_of_its_oxygens_on_Hf": 0.27}}, "Si_O_Si_bridges": 41, "oxygens_on_one_Si": 14, "O_O_bonds": 0}, "structure_from_the_learned_potentials": {"cell_angstrom": [10.5, 10.5, 30.0], "elements": "O Si O O O O Si O O O Si O O O Si O O Si O Si O Si O O O Si O Si Si O Si Si O O O O Si O O O O O Si O O O O O Si Si Si Si O O O O O O O O Si O O Si Si Si O O Si O Si O O Hf O Hf Hf Hf Hf O Hf O Hf Hf O O Hf O Hf O Hf O Hf O O Hf O O O Hf O Hf O O O O O O O O O O Hf O O O O O O O O O O O Hf Hf Hf O Hf O O Hf O O O O Hf O Hf O Hf O O O Gd O O O O Ce O Ce O O O Gd O Ce O Ce O O O O O Ce Ce", "tags": "01010000100110100100010101110100001000111101111011010101101111101001001111221122122112121211222211111221222112212122211112221221111212111222212111111111111111111111111", "positions_angstrom": [[2.121, 7.28, 5.436], [6.278, 8.501, 10.164], [10.264, 1.556, 8.171], [7.212, 3.287, 13.874], [2.691, 8.242, 7.925], [8.355, 8.876, 6.99], [4.831, 10.38, 6.32], [0.05, 10.174, 6.21], [5.67, 10.286, 16.303], [6.27, 8.581, 8.558], [0.687, 0.964, 6.947], [2.006, 8.445, 12.437], [1.247, 2.388, 10.192], [10.127, 7.461, 5.807], [1.511, 7.016, 11.691], [0.096, 8.623, 8.223], [5.405, 4.219, 6.586], [6.17, 5.573, 10.216], [1.073, 3.748, 7.776], [0.381, 2.865, 8.93], [3.674, 9.359, 5.741], [8.409, 3.324, 10.64], [3.021, 3.514, 5.913], [7.344, 9.658, 10.618], [0.8, 4.905, 5.452], [8.842, 3.292, 13.647], [9.582, 1.91, 14.144], [3.263, 2.439, 13.78], [0.868, 6.426, 6.02], [0.03, 9.909, 13.513], [1.425, 3.586, 6.2], [3.498, 0.993, 8.542], [4.831, 1.484, 5.846], [4.603, 10.494, 7.912], [8.163, 0.248, 12.836], [6.742, 6.724, 6.829], [9.913, 8.779, 6.761], [4.023, 2.496, 8.144], [3.379, 0.942, 10.152], [2.608, 5.855, 12.026], [7.808, 1.8, 10.666], [9.592, 4.42, 14.549], [6.857, 8.356, 7.072], [5.168, 5.383, 11.478], [4.012, 3.808, 13.244], [9.573, 3.587, 9.545], [6.887, 7.0, 10.444], [1.055, 6.288, 7.638], [3.774, 4.751, 11.924], [9.304, 0.313, 14.019], [1.317, 7.613, 8.528], [1.339, 9.002, 13.9], [0.813, 2.128, 5.797], [4.861, 8.724, 10.868], [2.126, 0.716, 7.69], [2.646, 1.675, 12.421], [3.38, 3.647, 10.783], [6.137, 9.443, 6.076], [5.795, 0.7, 12.165], [1.482, 7.299, 10.095], [5.003, 7.612, 15.02], [2.499, 9.905, 14.49], [7.231, 4.36, 10.272], [5.452, 5.758, 7.199], [7.252, 0.507, 11.484], [3.242, 7.932, 6.408], [4.287, 6.706, 6.592], [4.282, 1.343, 14.37], [4.372, 2.923, 6.601], [5.309, 5.519, 8.806], [2.662, 2.227, 10.898], [0.082, 6.661, 12.307], [4.655, 10.166, 20.872], [6.394, 5.047, 14.634], [2.584, 3.438, 22.543], [4.335, 4.852, 23.029], [6.227, 3.263, 17.444], [9.076, 3.116, 20.142], [4.334, 10.099, 23.042], [6.089, 5.964, 22.749], [6.053, 8.762, 20.378], [9.583, 3.434, 22.547], [0.834, 4.849, 23.029], [2.446, 8.448, 20.252], [3.057, 1.878, 19.942], [2.584, 0.712, 22.746], [9.779, 6.141, 20.382], [4.333, 8.725, 24.514], [1.433, 0.951, 18.968], [7.83, 3.476, 24.502], [3.012, 6.194, 17.324], [6.056, 3.919, 19.336], [9.585, 2.183, 24.131], [2.584, 8.686, 22.559], [4.331, 3.48, 24.5], [0.835, 10.098, 23.042], [7.625, 1.882, 20.675], [2.469, 9.664, 18.652], [1.036, 10.152, 20.809], [2.596, 3.185, 16.714], [0.838, 7.784, 14.802], [7.836, 4.85, 23.032], [0.834, 6.284, 24.56], [9.223, 6.522, 16.391], [4.335, 1.041, 24.559], [6.082, 3.44, 22.545], [6.082, 8.687, 22.559], [4.111, 4.514, 20.99], [6.771, 6.845, 19.908], [0.835, 1.04, 24.561], [0.837, 3.478, 24.5], [9.693, 4.916, 18.826], [2.585, 7.431, 24.138], [0.51, 2.444, 20.145], [7.84, 6.284, 24.562], [9.584, 0.707, 22.751], [6.086, 0.712, 22.748], [0.812, 4.941, 20.946], [4.597, 3.601, 16.354], [9.146, 7.678, 19.167], [0.601, 7.681, 20.728], [9.586, 5.962, 22.744], [9.583, 8.683, 22.558], [4.334, 6.285, 24.558], [5.155, 5.72, 19.758], [7.833, 10.097, 23.044], [6.085, 2.188, 24.129], [8.437, 2.707, 18.229], [2.315, 3.662, 20.334], [8.265, 4.838, 20.948], [6.776, 9.096, 18.47], [2.585, 2.188, 24.128], [2.229, 7.048, 18.788], [2.583, 5.964, 22.744], [5.077, 8.9, 14.031], [0.694, 2.672, 17.507], [9.729, 9.258, 20.279], [7.835, 1.038, 24.564], [9.586, 7.43, 24.138], [0.835, 8.725, 24.514], [6.086, 7.433, 24.14], [4.315, 7.537, 20.424], [7.83, 8.724, 24.516], [1.61, 5.036, 16.428], [3.518, 10.008, 16.483], [7.227, 4.773, 16.481], [5.922, 1.447, 18.51], [7.156, 1.925, 16.192], [2.706, 1.29, 17.317], [7.483, 7.019, 17.622], [2.126, 2.803, 14.807], [6.332, 0.643, 14.596], [2.978, 4.373, 18.542], [9.109, 3.575, 12.079], [6.456, 7.375, 15.756], [3.978, 9.883, 12.404], [8.532, 10.254, 15.328], [7.79, 0.451, 17.703], [7.84, 9.684, 20.928], [9.523, 6.731, 14.224], [9.906, 0.071, 18.737], [3.773, 7.772, 16.131], [7.615, 6.103, 13.599], [5.018, 6.1, 17.857], [4.755, 6.158, 14.337], [5.534, 1.988, 20.537], [9.893, 4.177, 16.832]]}, "structure_after_r2SCAN": {"cell_angstrom": [10.5, 10.5, 30.0], "elements": "O Si O O O O Si O O O Si O O O Si O O Si O Si O Si O O O Si O Si Si O Si Si O O O O Si O O O O O Si O O O O O Si Si Si Si O O O O O O O O Si O O Si Si Si O O Si O Si O O Hf O Hf Hf Hf Hf O Hf O Hf Hf O O Hf O Hf O Hf O Hf O O Hf O O O Hf O Hf O O O O O O O O O O Hf O O O O O O O O O O O Hf Hf Hf O Hf O O Hf O O O O Hf O Hf O Hf O O O Gd O O O O Ce O Ce O O O Gd O Ce O Ce O O O O O Ce Ce", "tags": "01010000100110100100010101110100001000111101111011010101101111101001001111221122122112121211222211111221222112212122211112221221111212111222212111111111111111111111111", "positions_angstrom": [[2.121, 7.28, 5.436], [6.336, 8.542, 10.163], [10.264, 1.556, 8.171], [7.295, 3.259, 13.85], [2.691, 8.242, 7.925], [8.355, 8.876, 6.99], [4.831, 10.38, 6.32], [0.05, 10.174, 6.21], [5.835, 10.643, 16.317], [6.27, 8.581, 8.558], [0.687, 0.964, 6.947], [2.049, 8.458, 12.413], [1.266, 2.444, 10.201], [10.127, 7.461, 5.807], [1.515, 7.042, 11.69], [0.096, 8.623, 8.223], [5.405, 4.219, 6.586], [6.196, 5.621, 10.193], [1.073, 3.748, 7.776], [0.381, 2.865, 8.93], [3.674, 9.359, 5.741], [8.438, 3.398, 10.628], [3.021, 3.514, 5.913], [7.41, 9.709, 10.6], [0.8, 4.905, 5.452], [8.926, 3.414, 13.609], [9.713, 2.026, 13.971], [3.373, 2.566, 13.794], [0.868, 6.426, 6.02], [0.147, 10.057, 13.375], [1.425, 3.586, 6.2], [3.498, 0.993, 8.542], [4.831, 1.484, 5.846], [4.603, 10.494, 7.912], [8.218, 0.263, 12.845], [6.742, 6.724, 6.829], [9.913, 8.779, 6.761], [4.023, 2.496, 8.144], [3.381, 0.988, 10.164], [2.606, 5.87, 12.039], [7.924, 1.846, 10.695], [9.676, 4.523, 14.534], [6.857, 8.356, 7.072], [5.184, 5.514, 11.458], [4.172, 3.934, 13.249], [9.582, 3.627, 9.51], [6.953, 7.033, 10.405], [1.055, 6.288, 7.638], [3.819, 4.827, 11.891], [9.434, 0.432, 13.946], [1.317, 7.613, 8.528], [1.369, 9.063, 13.836], [0.813, 2.128, 5.797], [4.941, 8.781, 10.894], [2.126, 0.716, 7.69], [2.698, 1.84, 12.452], [3.446, 3.7, 10.776], [6.137, 9.443, 6.076], [5.882, 0.819, 12.153], [1.493, 7.301, 10.09], [5.296, 7.91, 15.113], [2.551, 9.952, 14.425], [7.217, 4.377, 10.252], [5.452, 5.758, 7.199], [7.328, 0.556, 11.48], [3.242, 7.932, 6.408], [4.287, 6.706, 6.592], [4.357, 1.424, 14.361], [4.372, 2.923, 6.601], [5.309, 5.519, 8.806], [2.69, 2.298, 10.896], [0.066, 6.718, 12.28], [5.042, 10.523, 20.854], [6.256, 4.908, 14.664], [2.934, 3.771, 22.531], [4.685, 5.185, 23.017], [6.61, 3.531, 17.478], [9.434, 3.482, 20.142], [4.684, 10.432, 23.031], [6.439, 6.297, 22.737], [6.39, 9.077, 20.388], [9.933, 3.767, 22.535], [1.184, 5.183, 23.017], [2.768, 8.779, 20.252], [3.38, 2.208, 19.997], [2.934, 1.045, 22.735], [10.136, 6.464, 20.376], [4.683, 9.058, 24.502], [1.775, 1.287, 19.021], [8.18, 3.81, 24.49], [3.306, 6.535, 17.273], [6.333, 4.305, 19.285], [9.935, 2.516, 24.119], [2.934, 9.019, 22.547], [4.681, 3.813, 24.488], [1.185, 10.431, 23.031], [7.983, 2.263, 20.675], [2.693, 9.963, 18.636], [1.36, 10.488, 20.819], [2.935, 3.485, 16.751], [0.744, 7.901, 14.732], [8.186, 5.183, 23.02], [1.184, 6.617, 24.548], [9.427, 6.626, 16.416], [4.685, 1.374, 24.547], [6.432, 3.773, 22.533], [6.432, 9.02, 22.547], [4.441, 4.853, 20.977], [6.987, 7.138, 19.804], [1.185, 1.373, 24.549], [1.187, 3.812, 24.488], [10.114, 5.212, 18.859], [2.935, 7.764, 24.126], [0.854, 2.797, 20.143], [8.19, 6.617, 24.551], [9.934, 1.04, 22.74], [6.436, 1.045, 22.737], [1.184, 5.282, 20.953], [5.0, 3.746, 16.182], [9.413, 7.989, 19.218], [0.942, 8.02, 20.678], [9.936, 6.295, 22.733], [9.933, 9.016, 22.546], [4.684, 6.618, 24.546], [5.324, 6.076, 19.665], [8.183, 10.43, 23.033], [6.435, 2.521, 24.118], [8.721, 3.139, 18.213], [2.659, 3.997, 20.354], [8.612, 5.186, 20.93], [7.11, 9.422, 18.468], [2.935, 2.522, 24.116], [2.667, 7.301, 18.849], [2.933, 6.297, 22.732], [5.28, 9.135, 14.048], [1.044, 2.948, 17.506], [10.051, 9.576, 20.287], [8.185, 1.372, 24.552], [9.936, 7.763, 24.126], [1.185, 9.058, 24.502], [6.436, 7.766, 24.128], [4.645, 7.914, 20.436], [8.18, 9.057, 24.504], [1.936, 5.314, 16.426], [3.654, 10.359, 16.36], [7.34, 5.034, 16.339], [6.301, 1.763, 18.539], [7.533, 2.165, 16.219], [3.102, 1.645, 17.428], [7.72, 7.3, 17.611], [2.328, 3.007, 14.89], [6.518, 0.917, 14.599], [3.374, 4.666, 18.509], [9.125, 3.764, 12.045], [6.784, 7.919, 15.806], [4.06, 9.983, 12.427], [8.755, 10.466, 15.339], [8.138, 0.728, 17.682], [8.171, 10.017, 20.921], [9.402, 6.808, 14.137], [10.203, 0.409, 18.76], [4.046, 8.138, 16.2], [7.536, 6.034, 13.666], [5.297, 6.408, 17.74], [4.945, 6.41, 14.59], [5.881, 2.342, 20.556], [10.231, 4.486, 16.825]]}, "run_times": ["melt and quench of 2 cells with the learned potential PET-MAD, 64 runs (167 atoms): 2,707 to 6,148 s each on 4 vCPUs (AMD EPYC, Intel Xeon).", "r²SCAN relaxation in VASP, 127 runs (167 atoms): 1,610 to 22,745 s each on 16 vCPUs (AMD EPYC, Intel Xeon).", "HSE06 single point in VASP, 4 runs (167 atoms): 1,684 to 2,945 s each on 16 vCPUs (AMD EPYC, Intel Xeon).", "r²SCAN relaxation in VASP, with no result as it passed its time limit: 24,004 s on 16 vCPUs (Intel Xeon)."]}